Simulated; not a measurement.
{"molecule": "InMe3(NMe3)", "what": "The cross section and rate for the ionisation of trimethyl(trimethylamine)indium by electrons, with its polarisability, in the gas", "formula": "C6H18InN", "ligands": {"Me": "methyl", "NMe3": "trimethylamine"}, "about": "Each species is calculated as one molecule in vacuum, in its lowest form found. Molecules are chosen to fill series, and some have never been made.", "series": ["The ions of MMe3(NMe3), in the gas", "The ions of In(NMe3)X3, in the gas", "The ions of InMe3L (L neutral), in the gas", "The ions of InMeₙ(NMe3), in the gas"], "method": {"structure": "The lowest form found of the neutral, a singlet, from starts that the learned potential OrbMol-v2 proposed. It was relaxed in ωB97X-D3(BJ), in PySCF.", "cross_section": "The binary-encounter-Bethe (BEB) model of Kim and Rudd (Phys. Rev. A 50, 3954), a formula with no fitted constant, on the binding and kinetic energies of Hartree–Fock orbitals from PySCF 2.15.1. Those are in def2-TZVP. The level with the largest share (100%) of the orbital that ωB97X-D3(BJ)'s ion lacks is moved to ωB97M-V's vertical ionisation energy, as is any that lies above that, and the others keep Hartree–Fock's energies, which are often too deep. The rates depend strongly on those levels, so they're rougher than the peak. It's the total over all the ions that a collision gives, but leaves out excitation followed by autoionisation. Orbitals of like energies are listed together. Atoms beyond Ne have that basis uncontracted, and SBKJC core potentials, after Huo and Kim (Chem. Phys. Lett. 319, 576). Ionisation from those cores is left out.", "on_G₀W₀'s_levels": "The same sum, on ωB97X-D3(BJ)'s orbitals in that basis, with their binding energies from PySCF's G₀W₀ (density-fitted, by analytic continuation), and with no level moved. Each estimates a band of the photoelectron spectrum, without spin–orbit coupling, though beyond about 20 eV a real band often breaks up into satellites. Levels that DFT puts deeper than 40 eV only keep DFT's energies, and are marked so. A level's make-up is Löwdin's, in the free atoms' orbitals.", "dipole_and_polarisability": "ωB97M-V without its VV10 term, in PySCF, with all electrons in x2c-TZVPPall and diffuse functions. The polarisability is the electronic part alone, from the dipole in small static fields."}, "checks_against_measurements": ["On 13 measured peak cross sections of main-group molecules (etchants, CO2 and halides of Si, Ga, Ge and Sn), BEB on Hartree–Fock's levels is off by a mean of 1.54 Å² (20.6%), and it misses the limits that were set beforehand (20% in values, 50% in their differences, and 85% of those with the right sign). Its mean signed error is -9.8%, and its largest is 3.71 Å². Its differences between related molecules are 38% off, and 10 of the 11 that are clearly not zero have the right sign. On those 13, BEB on G₀W₀'s levels is off by 22.7%, and misses the limits too. On 7 more (alcohols, oxides of nitrogen and C2H2), which are too few to judge, the two are off by 12.5% and 20.6%, or 16.1% and 19.5% with a rough value for SiMe4.", "The rates, and the cross sections away from the peak, aren't checked.", "On 240 measured photoelectron bands up to 20 eV, of 50 small closed-shell molecules with no metal (matched in order), G₀W₀ is off by a mean of 0.24 eV (1.6%) and at most 1.0 eV, which passes the limit of 3% that was set beforehand. On 58 measured first bands of closed shells, many with heavy atoms, G₀W₀ is off by a mean of 0.15 eV (1.3%) and at most 0.5 eV, which passes the limit of 3% that was set beforehand. Radicals' aren't checked.", "On 16 measured polarisabilities (of hydrides, halides, three metallocenes and OsO4), ωB97M-V is off by a mean of 0.31 Å³ (3.6%), which passes the limit of 6% that was set beforehand, as do its trends. It had no case like this one, so this counts as unchecked."], "vertical_ionisation_energy_eV": {"ωB97M-V": 8.42, "PBE0-D3(BJ)": 8.13, "r²SCAN-D4": 7.97, "B2GP-PLYP-D3(BJ)": 8.27}, "Hartree–Fock_orbitals_[binding_eV,kinetic_eV,electrons]": [[9.2, 31.7, 4, "moved to the ionisation energy"], [10.9, 41.4, 2], [13.2, 26.9, 2], [13.7, 26.8, 6], [14.0, 25.1, 6], [14.6, 34.1, 4], [14.9, 29.2, 2], [15.7, 27.7, 4], [18.0, 31.1, 4], [18.7, 27.6, 2], [22.8, 39.7, 2], [23.6, 43.5, 4], [24.1, 37.9, 2], [26.4, 112.1, 10], [26.7, 44.3, 4], [34.5, 46.5, 2], [95.6, 89.6, 6], [142.8, 59.7, 2], [305.4, 436.0, 12], [424.7, 601.9, 2]], "BEB_cross_section_Å²": {"10 eV": 0.645, "12 eV": 1.54, "15 eV": 3.43, "20 eV": 8.5, "30 eV": 16.0, "50 eV": 22.4, "70 eV": 23.8, "100 eV": 23.3, "200 eV": 18.6, "500 eV": 11.1, "1000 eV": 6.74}, "its_peak": {"eV": 75, "Å²": 23.9}, "BEB_rate_coefficient_for_Maxwellian_electrons_m³_per_s": {"kT = 2 eV": {"value": 8.3e-16, "with_the_methods'_highest_and_lowest_ionisation_energies": [8.3e-16, 1.1e-15]}, "kT = 3 eV": {"value": 5.5e-15, "with_the_methods'_highest_and_lowest_ionisation_energies": [5.5e-15, 6.5e-15]}, "kT = 5 eV": {"value": 3.2e-14, "with_the_methods'_highest_and_lowest_ionisation_energies": [3.2e-14, 3.5e-14]}, "kT = 10 eV": {"value": 1.6e-13, "with_the_methods'_highest_and_lowest_ionisation_energies": [1.6e-13, 1.7e-13]}}, "on_G₀W₀'s_levels": {"G₀W₀_levels_[binding_eV,kinetic_eV,electrons,make-up]": [[8.6, 33.0, 4, "76% C 2p"], [9.9, 44.0, 2, "49% N 2p, 21% C 2p"], [12.4, 26.7, 2, "51% C 2p, 23% In 5s"], [13.0, 26.9, 10, "58% C 2p, 39% H 1s"], [13.1, 24.7, 2, "58% C 2p, 32% H 1s"], [13.7, 34.4, 4, "52% C 2p, 30% H 1s"], [14.0, 29.8, 2, "57% C 2p, 41% H 1s"], [14.8, 28.4, 4, "60% C 2p, 35% H 1s"], [16.7, 32.2, 4, "49% C 2p, 23% H 1s"], [17.1, 27.8, 2, "48% C 2p, 23% N 2p"], [20.5, 41.6, 2, "36% H 1s, 23% C 2s"], [20.7, 50.2, 4, "40% C 2s, 34% H 1s"], [21.1, 43.0, 2, "43% C 2s, 35% H 1s"], [22.5, 119.0, 4, "97% In 4d"], [22.8, 102.9, 6, "82% In 4d"], [23.7, 39.0, 4, "45% C 2s, 29% H 1s"], [29.5, 47.3, 2, "43% N 2s, 25% C 2s"], [83.5, 89.8, 6, "100% In 4p", "DFT's"], [126.6, 60.5, 2, "98% In 4s", "DFT's"], [279.5, 435.5, 12, "99% C 1s", "DFT's"], [393.5, 601.4, 2, "100% N 1s", "DFT's"]], "BEB_cross_section_Å²": {"10 eV": 0.546, "12 eV": 1.52, "15 eV": 4.16, "20 eV": 9.9, "30 eV": 18.3, "50 eV": 25.2, "70 eV": 26.5, "100 eV": 25.7, "200 eV": 20.5, "500 eV": 12.1, "1000 eV": 7.36}, "its_peak": {"eV": 73, "Å²": 26.5}, "BEB_rate_coefficient_for_Maxwellian_electrons_m³_per_s": {"kT = 2 eV": 8.6e-16, "kT = 3 eV": 6.1e-15, "kT = 5 eV": 3.7e-14, "kT = 10 eV": 1.9e-13}, "agreement": "Its first level, at 8.60 eV, is 1% above ωB97M-V's vertical ionisation energy without its spin–orbit shift. Its peak is 11% above that on Hartree–Fock's levels, and its rate at kT = 3 eV is 11% above theirs."}, "in_ωB97M-V": {"dipole_moment_D": 3.89, "mean_polarisability_Å³": 18.7}, "atoms_in_ωB97X-D3(BJ)_Å": "In 0.000 0.000 0.000; C -1.354 -1.691 0.128; H -2.201 -1.551 -0.563; H -1.782 -1.805 1.138; H -0.862 -2.639 -0.144; C -0.731 1.950 0.610; H -1.505 1.879 1.391; H 0.078 2.598 0.988; H -1.181 2.472 -0.251; C 1.615 -0.084 -1.447; H 2.276 0.796 -1.384; H 1.205 -0.113 -2.470; H 2.236 -0.988 -1.325; C 2.460 0.406 1.946; N 1.291 -0.479 1.948; C 0.450 -0.230 3.123; C 1.701 -1.885 1.888; H 3.090 0.242 2.842; H 3.060 0.218 1.045; H 2.127 1.453 1.930; H 0.136 0.823 3.131; H 0.992 -0.455 4.061; H -0.449 -0.860 3.068; H 2.277 -2.059 0.968; H 2.322 -2.162 2.761; H 0.808 -2.525 1.863", "run_times": ["ωB97X-D3(BJ) relaxations of a neutral species, with its vibrations, and its single points in four functionals and with spin–orbit coupling, and its ions at that structure, its Hartree–Fock orbitals and its dipole in small fields, in PySCF (26 atoms): 1,275 s on 8 vCPUs (AMD EPYC).", "ωB97X-D3(BJ) single points of a neutral and its cation, with the neutral's Hartree–Fock orbitals and G0W0 levels, in PySCF (26 atoms): 216 s on 8 vCPUs (AMD EPYC)."]}